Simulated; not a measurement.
{"formula": "Mg2Pt4Al3", "space_group": "Cmce", "property": "Bader charges", "method": {"name": "r²SCAN, with Bader's analysis of the density", "program": "our DFT code", "known_error": "In our tests on over 100 crystals, our DFT code's and VASP's mean charges of an element differed by 0.01 e in the median, and by about 0.3 e at most, in perchlorates, where our DFT code's match a calculation with all the electrons."}, "notes": ["Sites are numbered by element in the order of the structure's list, and are given only where an element's atoms differ by 0.05 e or more.", "A Bader charge is not an oxidation state: in a salt it's usually smaller, and in an alloy it also counts how the atoms share the space.", "Our own script averages the atoms' charges, and gives any maximum of the density on a bond between two like atoms of a non-metal or metalloid to those atoms.", "Electrons between the atoms, as in an electride, count as an atom's unless the density has a maximum there.", "The values leave out spin–orbit coupling."], "values": {"mean_charges_e": {"Mg": 1.64, "Pt": -2.36, "Al": 2.05}, "charges_of_unlike_sites_e": {"Pt1": -2.06, "Pt2": -2.66, "Al1": 2.09, "Al2": 2.03}, "mean_basin_volumes_Å3": {"Mg": 6.1, "Pt": 29.4, "Al": 5.8}}, "structure": {"cell": {"a": 5.564, "b": 14.807, "c": 7.138}, "sites": [["Mg", "8f", 0, 0.096, 0.407], ["Pt", "8e", 0.25, 0.4365, 0.25], ["Pt", "8f", 0, 0.175, 0.035], ["Al", "4a", 0, 0, 0], ["Al", "8e", 0.25, 0.2673, 0.25]], "relaxed_in": "r²SCAN", "starting_structure": "a calculated one from the Alexandria database"}, "ground_state": {"method": "r²SCAN", "program": "our DFT code", "energy_above_hull_meV_per_atom": 69, "magnetic_order": "none"}, "run_times": {"this_property": ["Our DFT code, r²SCAN single point with Bader charges (18 atoms, 320 k-points): 23 s on 16 vCPUs (AMD EPYC)."]}}